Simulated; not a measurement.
{"formula": "LaVSe3", "space_group": "Pnma", "property": "magnetic ground state among collinear orders", "method": {"name": "r²SCAN", "program": "dft", "known_error": "On insulators without a U in our tests, it told rightly whether a magnet has a net moment or is an antiferromagnet in 124 of 135, missed measured ordered moments by 0.4 μB on average, and gave an order to 9 of 22 that really have none. Its competing phases and elements may have used any of our builds. Put on one zero, their energies agreed within 0.13 meV per atom in nine of ten, but about one magnetic run in fifty ended in another state."}, "notes": ["The moments are spins alone, and a site's is that within a sphere whose radius is about 0.4 of its atom's shortest bond.", "A label such as Se2 counts that element's sites, in the structure's order."], "caution": "Some of these results are doubtful; see the notes after them.", "structure": {"cell": {"a": 8.188, "b": 3.991, "c": 13.957}, "sites": [["La", "4c", 0.0847, 0.25, 0.1682], ["V", "4c", 0.361, 0.25, 0.9557], ["Se", "4c", 0.2022, 0.25, 0.7919], ["Se", "4c", 0.3336, 0.25, 0.5049], ["Se", "4c", 0.477, 0.25, 0.1149]], "relaxed_in": "r²SCAN", "starting_structure": "a calculated one from the Open Quantum Materials Database"}, "values": {"magnetic_order": "ferromagnetic", "kind_of_order_is_decided_in_this_method": false, "net_moment_μB_per_formula_unit": 2.0, "magnetisation_T": 0.2, "site_moments_μB": {"V": 1.82, "Se2": -0.05, "Se3": -0.1}, "list_of_orders": [{"order": "spins opposed in none of the V–V pairs at 3.27 Å, none at 6.36 Å and all at 7.05 Å", "energy_meV_per_magnetic_atom": -0.2}, {"order": "parallel spins", "energy_meV_per_magnetic_atom": 0}, {"order": "spins opposed in none of the V–V pairs at 3.27 Å, all at 6.36 Å and half at 7.05 Å", "energy_meV_per_magnetic_atom": 0.9}, {"order": "spins opposed in 1/4 of the V–V pairs at 3.27 Å, 3/4 at 6.36 Å and half at 7.05 Å", "energy_meV_per_magnetic_atom": 70}, {"order": "spins opposed in all of the V–V pairs at 3.27 Å, all at 6.36 Å and all at 7.05 Å", "energy_meV_per_magnetic_atom": 177}]}, "ground_state": {"method": "r²SCAN", "program": "dft", "energy_above_hull_meV_per_atom": 11}, "notes_on_the_results": {"notes": ["By their coarse meshes of k-points, the list's energies can be several meV off.", "The magnetic order is undecided, since the lowest states are too close to rank with confidence. One of them has opposed spins and no net moment, and the values are for another.", "No state is clearly lower than this one, of those found from 13 collinear starts. The list's distances and energies, per V, are from rougher runs with fewer k-points, on the structure relaxed from parallel spins. With the full k-points, and relaxed only where that promised a gain, the best other state lies 0.1 meV per V lower. That is so slight that parallel spins are shown by convention. The gap depends on the order: in r²SCAN and on the same k-points, another state, with opposed spins and no net moment, has a gap that is 0.28 eV wider. The list leaves out further states, from +91 up.", "Calculated moments can open a gap as narrow as this crystal's in one that is really a metal, as r²SCAN's do in TaSe₂, though a real gap may also be wider."]}}